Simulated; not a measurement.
{"formula": "Np2AmO6", "space_group": "P-3m1", "property": "magnetic ordering temperature, exchange couplings and magnons", "method": {"name": "r²SCAN linear response, with a classical Monte Carlo", "program": "The DFT code and UppASD 6.0.2", "known_error": "Our tests had too few crystals with such spins to give its error, but a weak ferromagnet's temperature can be over ten times too high."}, "notes": ["These values belong to the calculated collinear order, which may well not be the real one, and another order would have others.", "Because of the f moments of Am and Np, none of the figures below is given as a value.", "The spins are turned slightly, with all the electrons free to relax, and the energy is mapped on E = −Σ J e·e over pairs of unit vectors, so a positive J favours parallel spins.", "The response is on a k-mesh of 882 points, with 102 empty bands and a smearing of 0.1 eV.", "The response leaves out the U with which the crystal was relaxed.", "The Curie–Weiss temperature is much rougher than an ordering temperature, and can have the wrong sign where couplings compete.", "An element's sites are numbered as they come in the structure.", "The remaining notes are on the crystal's structure and ground state.", "Nearly all the compounds of Am from which the hull is built are copies of like elements' compounds, so a missing competing phase is likelier than usual.", "A partly filled 5f shell has several states in r²SCAN, and a calculation can end in one that is up to 0.1 eV per atom above the lowest, with another gap and another ranking of the magnetic orders. In our tests against measurement, r²SCAN bound trivalent americium too weakly, by about 0.8 eV for each Am atom, and tetravalent by 0.4. So it can make americium divalent where it really isn't.", "The ground state's moments on neptunium and americium are the spins alone, without the orbital moments that spin–orbit coupling brings. The real moments on neptunium and americium, and their order, may be quite different, or they may vanish.", "r²SCAN+U can choose the wrong magnetic order, or give one to a crystal that really has none."], "caution": "Some of these results are doubtful; see the notes after them.", "values": {"curie_temperature_K": null}, "structure": {"cell": {"a": 3.8, "c": 9.54}, "sites": [["Np", "2d", "1/3", "2/3", 0.3319], ["Am", "1a", 0, 0, 0], ["O", "2c", 0, 0, 0.2524], ["O", "2d", "1/3", "2/3", 0.0851], ["O", "2d", "1/3", "2/3", 0.5832]], "relaxed_in": "r²SCAN+U (U = 1 eV on Np)", "starting_structure": "a guess, made by putting other elements into another crystal's structure, with its cell estimated from like compounds, by learned potentials and a fit to DFT's volumes"}, "ground_state": {"method": "r²SCAN+U", "program": "dft", "energy_above_hull_meV_per_atom": 6, "magnetic_order": "ferromagnetic", "kind_of_order_is_decided_in_this_method": false}, "notes_on_the_results": {"notes": ["An oxide or a halide without a gap is often a false metal, whose couplings can be far from the real crystal's.", "In this calculation it is a metal. Its spins are Np 2.85 and Am 5.31 μB, with what they induce around them. The moment on O2 (0.12 μB) counts as induced, and not as a spin. Spin–orbit coupling is left out, and the functional describes the f moments of Am and Np badly, so what follows may be far from the truth.", "The chief couplings in meV, each with the first atom's number of such neighbours: Np–Np +6.5 (6 at 3.80 Å), +0.7 (3 at 3.89 Å); Am–Am +14.0 (6 at 3.80 Å); Np–Am +7.5 (3 at 3.85 Å), +0.24 (3 at 5.41 Å), +0.22 (6 at 6.61 Å).", "All of one atom's couplings add up to: Np +67.9, Am +135 meV. The model fades them out between 7 and 14 Å, and each sum is of the faded ones, though the chief couplings are given whole.", "In the model this order is stable against every small turn, so no spiral, canting or other order lies lower.", "In a classical Monte Carlo (UppASD) it orders at 274 K, against 407 K in mean field. The Curie–Weiss temperature is +401 K.", "Magnons, by UppASD's linear spin-wave theory without anisotropy: their band is 67 meV wide, and the stiffness D of ħω = Dq² is 91 meV Å², the geometric mean of three principal values that run from 34 to 150. That is an exchange stiffness A of 3.4 pJ/m. The higher magnons would be broadened by the electrons' spin flips.", "The remaining notes are on the crystal's structure and ground state.", "The magnetic order is undecided, since the lowest states are too close to rank with confidence.", "r²SCAN puts the filled 5f levels of americium too high and the empty ones too low, which can close a gap, and then makes its magnetic order unreliable. Such salts are usually insulators, so the real crystal may well have a gap."]}, "run_times": {"this_property": ["r²SCAN single point (9 atoms, 144 k-points, spin-polarised, light settings): 37 s on 4 vCPUs (Intel Xeon).", "r²SCAN single point with exchange couplings (9 atoms, 882 k-points, spin-polarised): 17 min on 16 vCPUs (AMD EPYC).", "UppASD, classical Heisenberg Monte Carlo temperature scan with the model's ground state and spin waves (3 spins and 474 couplings per cell, supercells of some thousands of spins): 28 s on 16 vCPUs (AMD EPYC).", "Together these used 4.7 vCPU-hours."]}}